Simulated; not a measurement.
{"material": "amorphous SiO₂/largely crystalline HfO₂ with an oxide layer of 75% Ba and 25% Pb", "family": "dipole layers between amorphous silica and largely crystalline hafnia", "design": {"dopant": "Pb", "codopant": "Ba", "share": 75}, "added_cations_1e14_per_cm2": {"Ba": 5.44, "Pb": 1.81}, "method": "Learned potentials made this structure. NEP89 quenched the two films, and PET-MAD relaxed them, and then, with every mass set to 25 u, melted the middle of the stack at 5000 K, held it at 3200 K for 4.5 ps, cooled it to 1400 K in 9 ps and then to 100 K, and relaxed it. r²SCAN at 500 eV (PAW, Γ point, dipole correction) then relaxed it for up to 12 steps, towards 0.12 eV/Å. Atoms tagged 0 stayed where the potentials put them, and those tagged 2 moved as one body. The undoped stacks' and crystalline oxides' values were calculated beforehand in the DFT code, with the same PAW files. A threshold shift is the vacuum step of a blank, which is the same stack with a layer of HfO₂, less this stack's.", "check_against_measurements": "This method missed its check: for six elements, differences between mean shifts were 0.32 V off, where 0.25 was allowed and predicting no change gives 0.44. That supports a large change's direction, and not its size. The other quantities are unchecked. No measured shift was compared for Ba. No measured shift was compared for Pb.", "limits": "There is no silicon channel, gate metal or fixed charge, and the layer was put at the interface by hand. The potentials have no explicit long-range electrostatics. PET-MAD's energies favour large dipoles more than r²SCAN's do, so it probably exaggerates differences between layers. The slab's free faces can set its gap. The melt's height is fixed by an assumed volume for each oxide, which the added thickness mostly repeats.", "note": "This is one small glass. Its step scatters from glass to glass by 0.6 to 1.2 V, depending on the layer, so only the mean of many is a prediction. A state's shares are as the DFT code divides it among the atoms, and another division would give other shares.", "zero_of_the_shifts": "The blank only adds HfO₂ to HfO₂, which should shift nothing, yet its vacuum step lies 0.26 ± 0.05 V from that of the stack with no layer, for an unknown cause. So the zero of these shifts is unsure by about that much, and those from the blank were mostly more negative than the measured ones.", "threshold_shift_of_all_cells_V": {"mean": -1.368, "standard_error": 0.085, "cells": 128, "mean_from_the_stack_with_no_layer": -1.103}, "r2SCAN": {"vacuum_step_hafnia_less_silica_eV": 0.238, "slab_gap_eV": 3.367, "highest_filled_state_shares": {"O": 0.93, "Si": 0.0, "Hf": 0.03, "Pb": 0.0, "Ba": 0.04}, "lowest_empty_state_shares": {"O": 0.64, "Si": 0.24, "Hf": 0.0, "Pb": 0.04, "Ba": 0.08}, "threshold_shift_V": -1.757, "largest_force_left_eV_per_angstrom": 0.084, "dopants": {"Ba": {"effective_coordination_number": 5.12, "oxygen_bond_angstrom": 2.701, "share_of_its_oxygens_on_Si": 0.48, "share_of_its_oxygens_on_Hf": 0.52}, "Pb": {"effective_coordination_number": 2.95, "oxygen_bond_angstrom": 2.309, "share_of_its_oxygens_on_Si": 0.5, "share_of_its_oxygens_on_Hf": 0.5}}, "Si_O_Si_bridges": 44, "oxygens_on_one_Si": 8, "O_O_bonds": 0}, "structure_from_the_learned_potentials": {"cell_angstrom": [10.5, 10.5, 30.0], "elements": "O Si O Si O O O Si O O Si Si O O Si Si O Si O Si O O O O O O Si O O Si Si O Si O O O O O O O O O Si O Si Si Si Si O O O O O O O O Si Si O O O O Si Si O O Si O O O O Si O O Hf O Hf O O O O O O O Hf Hf O Hf O O O O O O O O O O O Hf O Hf O O O Hf Hf O Hf O Hf O O O O Hf O O O O O Hf Hf Hf O Hf O Hf O O O O O Hf Hf O Hf Hf Hf O Hf O Hf O O O Pb O Ba O O O Pb Ba Ba Ba Ba O O Ba", "tags": "1001101011100111000101100011100111001000000110010111100010001011001111101211211111111112221221112222222121112221222121212221111122212112222111221111111111111111", "positions_angstrom": [[6.728, 1.395, 12.155], [8.084, 5.656, 6.723], [2.458, 1.23, 7.92], [1.803, 1.501, 14.378], [4.138, 6.193, 10.079], [4.621, 7.228, 5.628], [1.806, 2.755, 10.063], [8.967, 0.831, 7.308], [4.1, 7.768, 12.181], [6.104, 8.372, 10.642], [1.82, 4.393, 13.131], [7.81, 8.662, 6.925], [7.625, 8.585, 8.558], [8.267, 5.985, 10.918], [3.279, 6.535, 11.415], [6.817, 9.386, 9.653], [8.011, 5.58, 8.352], [2.859, 3.557, 5.89], [8.404, 7.239, 6.396], [7.326, 5.27, 12.166], [5.014, 1.647, 7.366], [10.464, 9.016, 13.948], [1.095, 1.448, 15.817], [6.356, 9.006, 6.293], [0.539, 3.223, 8.088], [4.599, 8.04, 8.092], [5.773, 2.484, 11.374], [9.736, 4.174, 9.943], [6.37, 6.574, 12.593], [5.016, 5.669, 6.042], [3.93, 6.607, 8.518], [7.914, 10.392, 10.325], [1.222, 7.451, 9.307], [3.012, 5.225, 12.331], [9.648, 1.973, 6.359], [4.716, 5.544, 7.62], [9.923, 1.812, 10.805], [10.43, 6.488, 9.076], [6.643, 5.344, 5.958], [5.637, 10.237, 8.882], [2.336, 6.854, 8.276], [2.965, 3.714, 7.502], [6.07, 1.26, 8.513], [6.417, 4.006, 11.669], [5.75, 8.0, 12.169], [10.417, 3.417, 6.569], [4.815, 8.59, 6.562], [10.133, 10.262, 13.041], [9.85, 0.458, 8.602], [10.202, 9.921, 11.384], [8.627, 0.268, 13.406], [1.145, 5.368, 14.183], [1.828, 7.132, 10.898], [3.967, 4.629, 5.295], [7.546, 1.38, 7.866], [0.984, 8.976, 9.167], [6.986, 0.278, 13.301], [3.644, 0.997, 6.777], [3.87, 9.921, 6.347], [9.304, 4.615, 6.338], [4.285, 2.177, 11.81], [1.226, 3.705, 5.587], [9.108, 5.605, 9.547], [0.267, 3.187, 10.669], [8.76, 9.914, 6.52], [3.258, 1.998, 5.531], [9.476, 0.355, 10.202], [6.359, 9.248, 13.008], [5.994, 2.255, 9.762], [0.669, 3.949, 12.034], [3.218, 0.789, 14.694], [2.073, 2.758, 8.454], [8.252, 4.676, 17.36], [3.192, 9.151, 22.883], [8.616, 3.916, 19.116], [1.48, 7.515, 21.02], [1.44, 8.036, 23.168], [4.452, 5.418, 16.237], [2.743, 1.958, 18.605], [5.192, 5.409, 20.516], [6.156, 0.11, 18.94], [6.976, 2.75, 19.056], [4.875, 2.114, 20.918], [3.533, 10.004, 19.91], [3.046, 1.296, 20.559], [3.458, 6.401, 20.596], [4.794, 1.813, 16.663], [10.191, 0.124, 24.271], [8.44, 4.221, 24.697], [4.938, 4.22, 24.705], [3.263, 7.588, 18.94], [8.442, 1.415, 24.646], [1.443, 9.475, 24.695], [4.975, 7.983, 21.026], [10.123, 2.436, 18.874], [8.511, 0.197, 20.286], [10.19, 9.151, 22.882], [8.439, 9.473, 24.697], [4.94, 6.664, 24.647], [3.192, 5.371, 24.273], [10.188, 1.374, 22.686], [3.192, 0.12, 24.274], [1.437, 6.665, 24.64], [8.51, 2.673, 21.088], [1.436, 1.416, 24.644], [10.074, 1.279, 20.587], [10.004, 6.755, 20.462], [6.285, 7.459, 18.712], [6.691, 0.122, 24.273], [3.193, 3.901, 22.882], [8.439, 2.785, 23.171], [10.495, 4.984, 19.599], [6.686, 3.902, 22.884], [3.192, 1.374, 22.691], [4.941, 9.472, 24.7], [1.361, 3.65, 18.922], [6.685, 6.625, 22.691], [1.716, 9.834, 17.597], [6.688, 9.153, 22.881], [1.448, 2.58, 21.0], [10.19, 6.623, 22.687], [8.439, 8.036, 23.171], [6.689, 5.37, 24.275], [1.68, 8.913, 19.363], [1.474, 4.229, 17.078], [6.497, 0.419, 16.772], [8.411, 7.857, 21.103], [3.034, 0.694, 16.899], [1.443, 4.223, 24.697], [3.192, 6.624, 22.69], [4.944, 1.415, 24.65], [4.414, 9.716, 17.114], [8.442, 6.662, 24.641], [4.957, 8.96, 18.895], [6.673, 6.761, 20.551], [10.192, 3.899, 22.882], [4.94, 8.034, 23.172], [1.442, 2.785, 23.17], [10.191, 5.371, 24.27], [2.76, 4.824, 19.682], [6.857, 1.362, 20.427], [8.187, 5.505, 20.238], [4.94, 2.784, 23.174], [6.689, 1.376, 22.689], [0.837, 0.905, 13.175], [1.144, 0.011, 20.474], [2.436, 6.144, 16.354], [10.424, 7.993, 18.954], [10.116, 6.83, 12.847], [8.27, 5.02, 13.417], [6.278, 0.779, 14.64], [2.263, 3.004, 13.848], [4.833, 2.618, 14.507], [9.558, 3.339, 15.691], [4.859, 3.892, 18.302], [2.552, 10.458, 10.678], [9.736, 9.788, 16.727], [7.233, 9.154, 16.423], [8.201, 1.324, 16.67], [6.711, 6.636, 16.225]]}, "structure_after_r2SCAN": {"cell_angstrom": [10.5, 10.5, 30.0], "elements": "O Si O Si O O O Si O O Si Si O O Si Si O Si O Si O O O O O O Si O O Si Si O Si O O O O O O O O O Si O Si Si Si Si O O O O O O O O Si Si O O O O Si Si O O Si O O O O Si O O Hf O Hf O O O O O O O Hf Hf O Hf O O O O O O O O O O O Hf O Hf O O O Hf Hf O Hf O Hf O O O O Hf O O O O O Hf Hf Hf O Hf O Hf O O O O O Hf Hf O Hf Hf Hf O Hf O Hf O O O Pb O Ba O O O Pb Ba Ba Ba Ba O O Ba", "tags": "1001101011100111000101100011100111001000000110010111100010001011001111101211211111111112221221112222222121112221222121212221111122212112222111221111111111111111", "positions_angstrom": [[6.61, 1.413, 12.073], [8.084, 5.656, 6.723], [2.458, 1.23, 7.92], [1.733, 1.538, 14.329], [4.154, 6.195, 10.07], [4.621, 7.228, 5.628], [1.784, 2.793, 10.054], [8.967, 0.831, 7.308], [4.08, 7.763, 12.165], [6.103, 8.365, 10.626], [1.821, 4.4, 13.064], [7.81, 8.662, 6.925], [7.625, 8.585, 8.558], [8.247, 5.998, 10.898], [3.276, 6.527, 11.394], [6.819, 9.392, 9.653], [8.011, 5.58, 8.352], [2.859, 3.557, 5.89], [8.404, 7.239, 6.396], [7.293, 5.288, 12.133], [5.014, 1.647, 7.366], [10.377, 9.065, 13.942], [1.002, 1.608, 15.742], [6.356, 9.006, 6.293], [0.539, 3.223, 8.088], [4.599, 8.04, 8.092], [5.714, 2.53, 11.289], [9.693, 4.164, 9.922], [6.372, 6.613, 12.583], [5.016, 5.669, 6.042], [3.93, 6.607, 8.518], [7.916, 10.393, 10.316], [1.225, 7.462, 9.311], [3.046, 5.194, 12.287], [9.648, 1.973, 6.359], [4.716, 5.544, 7.62], [9.928, 1.801, 10.784], [10.43, 6.488, 9.076], [6.643, 5.344, 5.958], [5.637, 10.237, 8.882], [2.336, 6.854, 8.276], [2.965, 3.714, 7.502], [6.07, 1.26, 8.513], [6.343, 4.051, 11.643], [5.724, 8.027, 12.154], [10.417, 3.417, 6.569], [4.815, 8.59, 6.562], [10.051, 10.3, 13.014], [9.85, 0.458, 8.602], [10.179, 9.902, 11.386], [8.544, 0.324, 13.314], [1.171, 5.418, 14.096], [1.814, 7.077, 10.888], [3.967, 4.629, 5.295], [7.546, 1.38, 7.866], [0.984, 8.976, 9.167], [6.895, 0.351, 13.259], [3.644, 0.997, 6.777], [3.87, 9.921, 6.347], [9.304, 4.615, 6.338], [4.184, 2.187, 11.516], [1.226, 3.705, 5.587], [9.107, 5.616, 9.543], [0.238, 3.19, 10.644], [8.76, 9.914, 6.52], [3.258, 1.998, 5.531], [9.491, 0.332, 10.194], [6.269, 9.312, 12.972], [6.052, 2.325, 9.696], [0.64, 3.971, 12.003], [3.053, 0.682, 14.609], [2.073, 2.758, 8.454], [8.15, 4.792, 17.166], [3.093, 9.284, 22.688], [8.528, 4.018, 18.927], [1.382, 7.629, 20.825], [1.34, 8.17, 22.974], [4.394, 5.076, 15.846], [2.653, 2.087, 18.434], [5.077, 5.529, 20.395], [6.075, 0.18, 18.805], [6.898, 2.835, 18.864], [4.772, 2.23, 20.698], [3.426, 10.12, 19.699], [2.935, 1.398, 20.378], [3.349, 6.517, 20.42], [4.708, 1.953, 16.534], [10.091, 0.257, 24.077], [8.34, 4.355, 24.503], [4.839, 4.354, 24.51], [3.173, 7.688, 18.75], [8.342, 1.549, 24.452], [1.343, 9.609, 24.501], [4.886, 8.116, 20.818], [10.032, 2.549, 18.671], [8.431, 0.316, 20.114], [10.09, 9.285, 22.688], [8.339, 9.607, 24.503], [4.84, 6.797, 24.453], [3.092, 5.504, 24.079], [10.088, 1.507, 22.492], [3.093, 0.254, 24.08], [1.338, 6.799, 24.446], [8.42, 2.804, 20.886], [1.337, 1.55, 24.449], [9.982, 1.406, 20.406], [9.9, 6.863, 20.275], [6.14, 7.487, 18.509], [6.591, 0.255, 24.079], [3.093, 4.035, 22.688], [8.339, 2.919, 22.977], [10.388, 5.092, 19.407], [6.587, 4.036, 22.689], [3.092, 1.508, 22.497], [4.841, 9.606, 24.506], [1.261, 3.756, 18.748], [6.585, 6.758, 22.497], [1.655, 9.904, 17.417], [6.588, 9.286, 22.687], [1.348, 2.709, 20.796], [10.09, 6.757, 22.493], [8.339, 8.17, 22.977], [6.589, 5.504, 24.081], [1.59, 9.009, 19.189], [1.356, 4.348, 16.891], [6.428, 0.492, 16.619], [8.306, 7.968, 20.894], [2.982, 0.746, 16.753], [1.343, 4.357, 24.503], [3.092, 6.758, 22.495], [4.844, 1.548, 24.455], [4.383, 9.807, 16.945], [8.342, 6.796, 24.447], [4.868, 9.048, 18.748], [6.58, 6.862, 20.378], [10.092, 4.033, 22.688], [4.841, 8.168, 22.978], [1.342, 2.919, 22.975], [10.092, 5.505, 24.076], [2.651, 4.96, 19.477], [6.771, 1.469, 20.257], [8.074, 5.61, 20.029], [4.84, 2.918, 22.98], [6.589, 1.51, 22.495], [0.737, 0.968, 13.131], [1.043, 0.131, 20.27], [2.424, 6.093, 16.134], [10.33, 8.091, 18.76], [10.098, 6.884, 12.79], [8.251, 5.021, 13.371], [6.215, 0.89, 14.574], [2.288, 3.012, 13.765], [4.822, 3.131, 14.651], [9.442, 3.378, 15.533], [4.776, 3.949, 18.289], [2.663, 10.687, 11.001], [9.668, 9.9, 16.655], [7.194, 9.231, 16.276], [8.121, 1.409, 16.562], [6.679, 6.743, 16.125]]}, "run_times": ["melt and quench of 2 cells with the learned potential PET-MAD, 64 runs (160 atoms): 2,989 to 5,808 s each on 4 vCPUs (AMD EPYC, Intel Xeon).", "r²SCAN relaxation, 128 runs (160 atoms): 133 to 1,210 s each on 16 vCPUs (AMD EPYC, Intel Xeon).", "HSE06 single point, 4 runs (160 atoms): 426 to 1,100 s each on 16 vCPUs (AMD EPYC, Intel Xeon)."]}